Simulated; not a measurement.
{"material": "amorphous SiO₂/largely crystalline HfO₂ with an oxide layer of 50% Ce and 50% Sr", "family": "dipole layers between amorphous silica and largely crystalline hafnia", "design": {"dopant": "Sr", "codopant": "Ce", "share": 50}, "added_cations_1e14_per_cm2": {"Ce": 3.63, "Sr": 3.63}, "method": "Learned potentials made this structure. NEP89 quenched the two films, and PET-MAD relaxed them, and then, with every mass set to 25 u, melted the middle of the stack at 5000 K, held it at 3200 K for 4.5 ps, cooled it to 1400 K in 9 ps and then to 100 K, and relaxed it. r²SCAN at 500 eV (PAW, Γ point, dipole correction) then relaxed it for up to 12 steps, towards 0.12 eV/Å. Atoms tagged 0 stayed where the potentials put them, and those tagged 2 moved as one body. The undoped stacks' and crystalline oxides' values were calculated beforehand in the DFT code, with the same PAW files. A threshold shift is the vacuum step of a blank, which is the same stack with a layer of HfO₂, less this stack's.", "check_against_measurements": "This method missed its check: for six elements, differences between mean shifts were 0.32 V off, where 0.25 was allowed and predicting no change gives 0.44. That supports a large change's direction, and not its size. The other quantities are unchecked. No measured shift was compared for Ce. Measured with Sr alone, in other stacks: the most negative of five caps of unknown dose (Kirsch et al., Applied Physics Letters, 2008), whose shifts were 0.25 to 0.6 V in size (Sivasubramani et al., VLSI Symposium 2007).", "limits": "There is no silicon channel, gate metal or fixed charge, and the layer was put at the interface by hand. The potentials have no explicit long-range electrostatics. PET-MAD's energies favour large dipoles more than r²SCAN's do, so it probably exaggerates differences between layers. The slab's free faces can set its gap. The melt's height is fixed by an assumed volume for each oxide, which the added thickness mostly repeats.", "note": "This is one small glass. Its step scatters from glass to glass by 0.6 to 1.2 V, depending on the layer, so only the mean of many is a prediction. A state's shares are as the DFT code divides it among the atoms, and another division would give other shares.", "zero_of_the_shifts": "The blank only adds HfO₂ to HfO₂, which should shift nothing, yet its vacuum step lies 0.26 ± 0.05 V from that of the stack with no layer, for an unknown cause. So the zero of these shifts is unsure by about that much, and those from the blank were mostly more negative than the measured ones.", "threshold_shift_of_all_cells_V": {"mean": -0.709, "standard_error": 0.071, "cells": 123, "mean_from_the_stack_with_no_layer": -0.44}, "r2SCAN": {"vacuum_step_hafnia_less_silica_eV": -1.243, "slab_gap_eV": 1.798, "highest_filled_state_shares": {"Si": 0.0, "O": 0.93, "Hf": 0.05, "Ce": 0.02, "Sr": 0.0}, "lowest_empty_state_shares": {"Si": 0.0, "O": 0.05, "Hf": 0.0, "Ce": 0.95, "Sr": 0.0}, "threshold_shift_V": -1.159, "largest_force_left_eV_per_angstrom": 0.306, "dopants": {"Ce": {"effective_coordination_number": 5.57, "oxygen_bond_angstrom": 2.238, "share_of_its_oxygens_on_Si": 0.48, "share_of_its_oxygens_on_Hf": 0.52}, "Sr": {"effective_coordination_number": 5.7, "oxygen_bond_angstrom": 2.554, "share_of_its_oxygens_on_Si": 0.83, "share_of_its_oxygens_on_Hf": 0.25}}, "Si_O_Si_bridges": 37, "oxygens_on_one_Si": 22, "O_O_bonds": 0}, "structure_from_the_learned_potentials": {"cell_angstrom": [10.5, 10.5, 29.0], "elements": "Si O O O O O Si Si Si O O Si O O O O Si O Si O O Si Si O O O Si O O Si O O Si Si O Si O Si O O Si Si Si O O O O O Si O O O O O O O O O Si O O O Si O Si O Si O O O Si O Hf Hf Hf O O O O O O O O O O O O Hf Hf Hf O O Hf Hf Hf O Hf Hf O Hf Hf O O O O O Hf O O O Hf Hf O Hf O O O Hf O Hf O O O O O O O O Hf O O O O O O Hf Hf Hf O Hf O O O O Ce O O Sr O Ce O O Ce Ce O Sr O O Sr O O O O Sr", "tags": "11100010111010010101100000010100011110001100100101010010101101101001010122221122211221111112112221212121112211112111221221111222221221212221112211111111111111111111", "positions_angstrom": [[9.545, 9.175, 12.973], [9.137, 4.945, 9.596], [4.549, 9.915, 9.815], [1.648, 9.165, 5.44], [3.771, 7.743, 5.062], [7.476, 1.032, 5.703], [6.23, 1.099, 18.719], [8.667, 5.42, 8.116], [2.718, 0.902, 15.165], [8.91, 4.583, 12.55], [6.473, 1.2, 10.064], [5.131, 8.196, 5.849], [2.018, 9.473, 10.655], [7.151, 5.95, 7.997], [3.136, 3.356, 7.006], [8.785, 7.339, 10.322], [9.757, 3.975, 6.094], [10.264, 7.746, 12.672], [4.71, 3.02, 6.978], [0.954, 4.376, 14.094], [1.715, 4.304, 9.184], [0.182, 9.459, 6.056], [2.316, 7.725, 5.759], [6.136, 0.165, 7.726], [9.752, 8.157, 5.719], [8.655, 4.036, 7.283], [6.038, 0.501, 6.166], [1.836, 1.504, 11.593], [9.465, 2.635, 5.289], [3.251, 1.951, 12.347], [4.958, 1.707, 6.04], [1.26, 6.576, 5.34], [10.224, 6.617, 5.904], [3.614, 8.921, 10.714], [6.409, 4.917, 13.005], [5.475, 2.475, 10.081], [8.207, 9.339, 12.053], [5.891, 5.716, 7.008], [1.317, 1.88, 8.307], [0.708, 3.971, 6.811], [6.036, 10.346, 9.296], [7.788, 4.651, 13.793], [0.189, 0.71, 8.466], [9.818, 6.382, 7.476], [6.519, 7.37, 11.451], [0.458, 9.828, 7.632], [9.933, 0.17, 5.34], [4.329, 1.989, 11.147], [9.016, 1.282, 6.057], [9.211, 9.376, 14.514], [6.062, 6.858, 5.834], [10.479, 0.497, 10.039], [9.345, 1.273, 7.677], [4.539, 5.926, 7.899], [3.438, 7.574, 9.723], [2.402, 7.455, 7.369], [2.473, 2.485, 15.492], [9.585, 5.311, 5.166], [2.272, 4.842, 13.226], [1.264, 0.184, 15.087], [4.741, 8.423, 7.42], [4.013, 8.582, 12.175], [1.044, 0.131, 11.237], [5.104, 2.772, 8.522], [7.681, 8.366, 10.867], [5.697, 9.625, 5.343], [1.774, 3.389, 7.876], [6.188, 3.827, 10.515], [5.662, 4.224, 6.408], [3.026, 3.477, 12.756], [3.788, 7.325, 8.176], [7.116, 9.217, 9.622], [4.474, 4.692, 23.498], [7.974, 9.944, 23.516], [6.223, 2.028, 22.401], [7.974, 0.912, 22.124], [2.768, 7.572, 20.339], [8.512, 2.678, 18.168], [6.225, 8.65, 23.885], [4.475, 3.439, 21.913], [7.977, 8.694, 21.93], [6.168, 2.277, 19.934], [9.531, 8.984, 18.021], [6.221, 5.839, 23.93], [6.22, 0.593, 23.937], [4.447, 7.625, 18.346], [5.682, 4.325, 15.876], [2.807, 6.34, 18.625], [4.328, 8.923, 19.882], [6.125, 6.319, 18.803], [6.218, 7.853, 20.275], [4.474, 0.912, 22.116], [7.238, 3.365, 16.625], [0.95, 3.536, 19.839], [4.473, 9.946, 23.513], [0.973, 0.913, 22.116], [0.973, 4.693, 23.503], [8.116, 3.829, 19.763], [4.476, 8.692, 21.929], [10.375, 9.653, 16.15], [7.972, 4.692, 23.501], [3.842, 2.717, 18.067], [2.724, 0.596, 23.934], [4.9, 0.172, 18.943], [7.543, 0.182, 19.027], [2.582, 4.819, 19.943], [2.725, 7.282, 22.41], [9.72, 3.4, 23.876], [9.818, 5.054, 16.322], [6.248, 1.764, 17.252], [4.362, 3.662, 19.759], [0.85, 8.935, 19.689], [9.727, 8.652, 23.886], [8.222, 8.801, 19.702], [6.246, 4.886, 20.213], [9.813, 10.172, 20.196], [7.974, 6.167, 22.118], [9.723, 2.03, 22.405], [0.134, 7.576, 15.912], [9.725, 7.283, 22.411], [2.725, 5.841, 23.931], [2.639, 10.037, 19.829], [9.705, 2.36, 20.32], [9.726, 7.541, 20.271], [0.928, 2.286, 18.279], [2.725, 3.4, 23.868], [0.969, 3.44, 21.919], [9.725, 0.595, 23.938], [2.724, 2.029, 22.399], [7.973, 3.44, 21.916], [9.88, 4.826, 19.516], [9.723, 5.84, 23.931], [0.975, 6.165, 22.117], [2.089, 5.197, 17.14], [0.974, 8.691, 21.929], [9.676, 0.962, 18.58], [0.974, 9.947, 23.512], [6.224, 7.283, 22.409], [6.222, 3.398, 23.87], [2.758, 0.984, 18.337], [3.28, 5.638, 14.206], [7.449, 4.899, 17.997], [4.475, 6.165, 22.112], [2.724, 8.653, 23.883], [7.419, 5.413, 10.999], [7.654, 7.452, 18.237], [3.451, 0.968, 13.642], [0.347, 3.596, 11.002], [8.128, 6.077, 14.521], [9.704, 6.484, 17.74], [3.424, 0.334, 16.506], [9.384, 0.823, 16.599], [10.276, 6.265, 14.308], [3.646, 4.182, 16.178], [8.054, 3.371, 14.782], [5.177, 7.048, 13.485], [4.535, 5.131, 18.262], [1.587, 5.589, 11.974], [0.737, 6.931, 10.176], [2.743, 2.262, 20.284], [1.17, 7.434, 18.358], [1.02, 10.337, 18.005], [0.127, 10.301, 12.486], [0.072, 2.789, 15.724]]}, "structure_after_r2SCAN": {"cell_angstrom": [10.5, 10.5, 29.0], "elements": "Si O O O O O Si Si Si O O Si O O O O Si O Si O O Si Si O O O Si O O Si O O Si Si O Si O Si O O Si Si Si O O O O O Si O O O O O O O O O Si O O O Si O Si O Si O O O Si O Hf Hf Hf O O O O O O O O O O O O Hf Hf Hf O O Hf Hf Hf O Hf Hf O Hf Hf O O O O O Hf O O O Hf Hf O Hf O O O Hf O Hf O O O O O O O O Hf O O O O O O Hf Hf Hf O Hf O O O O Ce O O Sr O Ce O O Ce Ce O Sr O O Sr O O O O Sr", "tags": "11100010111010010101100000010100011110001100100101010010101101101001010122221122211221111112112221212121112211112111221221111222221221212221112211111111111111111111", "positions_angstrom": [[9.622, 9.805, 13.069], [9.194, 5.109, 9.6], [4.581, 9.964, 9.843], [1.648, 9.165, 5.44], [3.771, 7.743, 5.062], [7.476, 1.032, 5.703], [6.274, 2.126, 18.737], [8.667, 5.42, 8.116], [2.77, 1.621, 15.226], [9.01, 4.853, 12.496], [6.44, 1.292, 10.111], [5.131, 8.196, 5.849], [2.075, 9.461, 10.724], [7.151, 5.95, 7.997], [3.136, 3.356, 7.006], [9.013, 7.628, 10.42], [9.757, 3.975, 6.094], [10.299, 8.334, 13.03], [4.71, 3.02, 6.978], [1.024, 5.128, 14.224], [1.722, 4.337, 9.159], [0.182, 9.459, 6.056], [2.316, 7.725, 5.759], [6.136, 0.165, 7.726], [9.752, 8.157, 5.719], [8.655, 4.036, 7.283], [6.038, 0.501, 6.166], [2.153, 1.553, 11.325], [9.465, 2.635, 5.289], [3.266, 2.309, 12.284], [4.958, 1.707, 6.04], [1.26, 6.576, 5.34], [10.224, 6.617, 5.904], [3.679, 8.936, 10.749], [6.475, 5.013, 12.852], [5.602, 2.674, 10.069], [8.381, 9.783, 12.008], [5.891, 5.716, 7.008], [1.317, 1.88, 8.307], [0.708, 3.971, 6.811], [6.059, 10.432, 9.321], [7.863, 4.956, 13.678], [0.189, 0.71, 8.466], [9.818, 6.382, 7.476], [6.774, 7.657, 11.585], [0.458, 9.828, 7.632], [9.933, 0.17, 5.34], [4.516, 2.552, 11.296], [9.016, 1.282, 6.057], [9.205, 10.312, 14.52], [6.062, 6.858, 5.834], [10.561, 0.461, 10.034], [9.345, 1.273, 7.677], [4.539, 5.926, 7.899], [3.494, 7.604, 9.726], [2.402, 7.455, 7.369], [2.598, 3.224, 15.503], [9.585, 5.311, 5.166], [2.244, 5.25, 13.128], [1.282, 0.962, 15.195], [4.741, 8.423, 7.42], [4.136, 8.617, 12.196], [1.21, 0.247, 11.193], [5.104, 2.772, 8.522], [7.897, 8.658, 10.938], [5.697, 9.625, 5.343], [1.774, 3.389, 7.876], [6.502, 3.977, 10.248], [5.662, 4.224, 6.408], [2.503, 3.697, 12.586], [3.788, 7.325, 8.176], [7.206, 9.364, 9.656], [4.508, 5.699, 23.544], [8.008, 10.951, 23.563], [6.258, 3.034, 22.448], [8.008, 1.919, 22.17], [2.816, 8.536, 20.342], [8.585, 3.644, 18.241], [6.259, 9.657, 23.932], [4.509, 4.446, 21.96], [8.011, 9.7, 21.977], [6.213, 3.266, 19.992], [9.563, 9.903, 18.121], [6.256, 6.846, 23.977], [6.254, 1.6, 23.984], [4.496, 8.6, 18.368], [5.87, 5.41, 15.892], [2.865, 7.31, 18.528], [4.359, 9.895, 19.916], [6.145, 7.285, 18.896], [6.244, 8.85, 20.334], [4.508, 1.918, 22.162], [7.481, 4.464, 16.656], [0.987, 4.473, 19.894], [4.507, 10.953, 23.56], [1.007, 1.92, 22.163], [1.008, 5.7, 23.55], [8.146, 4.781, 19.838], [4.51, 9.698, 21.976], [10.311, 10.485, 16.21], [8.006, 5.698, 23.548], [3.85, 3.647, 18.114], [2.758, 1.603, 23.98], [4.96, 1.164, 18.974], [7.582, 1.183, 19.047], [2.568, 5.786, 19.828], [2.759, 8.288, 22.457], [9.754, 4.407, 23.923], [9.535, 5.715, 16.433], [6.318, 2.927, 17.335], [4.389, 4.634, 19.793], [0.881, 9.863, 19.723], [9.761, 9.659, 23.933], [8.227, 9.802, 19.772], [6.245, 5.874, 20.312], [9.852, 11.127, 20.253], [8.008, 7.174, 22.164], [9.757, 3.037, 22.452], [-0.19, 8.353, 16.032], [9.759, 8.29, 22.458], [2.76, 6.847, 23.978], [2.675, 11.007, 19.874], [9.749, 3.316, 20.374], [9.724, 8.506, 20.318], [0.978, 3.231, 18.305], [2.759, 4.407, 23.915], [1.003, 4.446, 21.966], [9.759, 1.602, 23.984], [2.758, 3.036, 22.446], [8.007, 4.447, 21.963], [9.926, 5.783, 19.586], [9.758, 6.847, 23.978], [1.009, 7.171, 22.164], [2.349, 6.305, 16.879], [1.008, 9.697, 21.976], [9.709, 1.905, 18.643], [1.008, 10.954, 23.559], [6.258, 8.289, 22.456], [6.256, 4.405, 23.917], [2.782, 1.898, 18.367], [3.531, 5.782, 13.947], [7.533, 5.919, 18.164], [4.509, 7.172, 22.159], [2.758, 9.659, 23.93], [7.496, 5.683, 10.962], [7.653, 8.45, 18.294], [3.488, 1.525, 13.708], [0.401, 3.774, 11.047], [8.006, 6.484, 14.279], [9.626, 7.407, 17.898], [3.472, 1.109, 16.594], [9.387, 1.667, 16.677], [10.162, 6.822, 14.48], [3.825, 4.948, 16.178], [8.145, 3.868, 14.839], [5.465, 7.243, 13.599], [4.613, 6.06, 18.298], [1.576, 5.946, 11.848], [0.807, 7.002, 9.864], [2.77, 3.252, 20.336], [1.151, 8.318, 18.392], [1.036, 11.254, 18.062], [0.32, 10.774, 12.523], [0.174, 3.505, 15.783]]}, "run_times": ["melt and quench of 2 cells with the learned potential PET-MAD, 64 runs (164 atoms): 2,319 to 6,924 s each on 4 vCPUs (AMD EPYC, Intel Xeon).", "r²SCAN relaxation, 128 runs (164 atoms): 512 to 8,379 s each on 16 vCPUs (AMD EPYC, Intel Xeon).", "HSE06 single point, 4 runs (164 atoms): 915 to 1,430 s each on 16 vCPUs (Intel Xeon)."]}